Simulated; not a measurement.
{"material": "amorphous As₃₁Ag₁₁S₅₈", "nominal_atomic_percent": {"Ag": 11.0, "As": 31.0, "S": 58.0}, "how_its_cells_were_made": "The learned potential PET-MAD-S 1.6 cooled 6 melts of about 100 atoms (starting temperature 1100 to 1200 K) at 12 to 14 K/ps, under 1 GPa and with its pressure corrected to DFT's, to 45% of their starting temperature, and then to 300 K in a few ps. VASP, in r²SCAN+rVV10 without spin, then relaxed each glass's atoms and volume at 0 K. The melts were cooled under a load, which was chosen to bring six trial glasses near their measured densities. So fast a quench leaves more disorder than a real glass has, and the composition may really crystallise or unmix.", "cell": "Number 2 of 6. One cell's values scatter about the glass's.", "atoms_in_the_cell": {"Ag": 11, "As": 31, "S": 58}, "structure": {"method": "A learned potential's quench, last relaxed in r²SCAN+rVV10 by our DFT code.", "cubic_cell_side_angstrom": 13.365, "positions_angstrom": {"Ag": [[13.11, 4.18, 3.08], [2.81, 0.04, 8.11], [11.87, 12.38, 2.91], [11.13, 7.69, 11.56], [5.03, 4.14, 6.87], [8.21, 0.19, 8.16], [0.77, 2.44, 10.5], [11.52, 8.57, 1.22], [7.76, 9.65, 7.01], [5.61, 0.09, 0.64], [12.81, 11.59, 10.69]], "As": [[3.85, 1.58, 3.18], [8.58, 3.87, 1.79], [11.91, 3.84, 6.38], [8.67, 10.53, 3.49], [13.01, 7.8, 8.95], [2.06, 12.18, 2.09], [5.56, 10.81, 9.34], [1.83, 2.6, 5.84], [12.64, 3.76, 0.44], [6.7, 9.85, 0.34], [6.98, 7.21, 7.61], [9.55, 10.94, 12.18], [0.89, 5.5, 12.97], [2.54, 8.83, 9.46], [3.32, 10.04, 4.67], [8.78, 1.64, 12.31], [1.06, 12.88, 5.51], [5.23, 7.42, 4.67], [12.66, 0.14, 0.08], [8.44, 5.12, 7.69], [5.93, 0.94, 10.09], [6.52, 6.36, 0.63], [6.1, 5.39, 10.65], [6.5, 13.05, 4.48], [11.76, 9.46, 5.8], [11.11, 4.21, 10.21], [8.44, 2.49, 5.46], [3.66, 5.0, 2.16], [3.34, 3.19, 10.16], [12.04, 1.12, 8.88], [2.36, 10.9, 12.5]], "S": [[12.63, 1.69, 6.79], [11.07, 1.11, 1.6], [7.47, 4.57, 5.7], [0.53, 9.98, 9.08], [6.81, 5.09, 2.49], [9.1, 10.62, 9.86], [0.95, 1.4, 4.09], [9.25, 0.5, 0.89], [11.48, 7.74, 7.26], [0.71, 4.57, 5.65], [4.36, 12.63, 10.15], [8.78, 12.67, 4.28], [5.55, 9.64, 5.08], [6.54, 1.26, 6.07], [9.3, 2.45, 7.51], [10.78, 12.73, 7.75], [4.93, 2.33, 11.57], [9.79, 6.86, 2.92], [6.59, 7.42, 9.77], [3.27, 12.76, 5.75], [7.51, 3.34, 13.25], [6.18, 1.24, 2.78], [3.92, 11.05, 2.73], [4.88, 6.69, 6.89], [3.92, 5.35, 9.9], [7.18, 3.99, 9.23], [3.63, 2.88, 1.34], [11.12, 3.39, 4.37], [9.99, 6.09, 10.26], [11.6, 10.0, 12.21], [0.64, 0.13, 9.47], [11.56, 6.53, 4.04], [0.97, 10.56, 0.91], [1.45, 5.61, 1.91], [5.16, 8.99, 12.22], [6.59, 11.73, 7.62], [0.6, 2.03, 13.14], [10.77, 10.94, 8.73], [8.4, 8.98, 12.48], [3.81, 10.03, 8.07], [3.13, 7.71, 4.05], [12.6, 8.3, 3.97], [9.52, 9.2, 5.26], [9.93, 5.76, 1.18], [3.76, 3.32, 4.7], [13.2, 7.41, 13.04], [3.44, 9.08, 13.33], [10.86, 3.64, 12.5], [13.26, 4.72, 10.15], [11.35, 13.36, 11.69], [0.47, 11.32, 3.97], [3.25, 12.78, 0.02], [6.52, 8.25, 1.92], [10.29, 10.65, 2.0], [7.12, 0.01, 12.01], [1.67, 7.34, 7.96], [4.33, 5.92, 0.2], [4.16, 2.27, 8.31]]}}, "density": {"method": "The volume that VASP's r²SCAN+rVV10 gave after the learned potential's quench.", "known_error": "It was about 4% under the measured density in 32 chalcogenide glasses and films.", "g_per_cm3": 3.73}, "thermal_conductivity": {"method": "Calculated by the harmonic theory of Allen and Feldman, in r²SCAN+rVV10 without spin, by our plane-wave PAW DFT code. That relaxed the cell's atoms again at its volume, to 0.003 eV/Å, and found its force constants by perturbation theory, at 420 eV and Γ. They were interpolated to 4×4×4 wavevectors. The long-ranged forces of the Born charges are left out in this cell, where the filled and empty levels at that k-point, which may be a defect's, lie within 0.5 eV, and the levels there are smeared by 0.05 eV. A mode's diffusivity sums its couplings to the others by the heat flux, and we gave that sum's delta function a Gaussian's standard deviation of 0.53 meV, which is four spacings of the lower half of the modes. The modes have Bose–Einstein statistics, and the structure is frozen at every temperature. Anharmonicity, the long free paths of sound waves, any electrons' heat and a film's interfaces are left out.", "known_error": "It usually reads low, and it failed its check on changes. For about 35 chalcogenide glasses and films at room temperature, it gave a median of about 0.75 of the measured value, and 0.6 to 1.15 for eight in ten. Most bulk selenides read about 0.7, as did Ge₂Sb₂Te₅, the best-measured film, while one laboratory's films and two Te-rich glasses mostly read high. It followed the changes among bulk Ge–Ga–Se glasses, but among like tellurides it did worse than assuming none. Other temperatures are unchecked, and many such glasses soften or crystallise below 600 K.", "at_300_k_w_per_m_k": 0.214, "along_x_y_and_z_at_300_k_w_per_m_k": [0.223, 0.228, 0.193], "by_temperature_w_per_m_k": {"100 K": 0.181, "150 K": 0.198, "200 K": 0.207, "250 K": 0.212, "300 K": 0.214, "400 K": 0.217, "500 K": 0.219, "600 K": 0.22}}, "run_times": ["r²SCAN+rVV10 relaxation, perturbation theory and Allen–Feldman sums in our DFT code (100 atoms): 561 s on 16 vCPUs (AMD EPYC)."]}